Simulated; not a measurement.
{"formula": "SrLaTi2O6", "space_group": "Pc", "property": "effective masses", "method": {"name": "r²SCAN+U without spin–orbit coupling or phonons, as the bare bands' conductivity masses, averaged over each edge's carriers at 300 K", "program": "The DFT code and BoltzTraP2 26.3.1", "known_error": "We have no test on magnets, whose masses depend strongly on the functional and the U."}, "notes": ["A carrier's mass is the harmonic mean over directions.", "The distance to the next band is the least at one k-point, among the states within 0.1 eV of the edge.", "A density-of-states mass is that of one band with both spins which would hold as many carriers.", "The moments are held in their order, which a real crystal may have lost at 300 K. Another order, even of nearly the same energy, can halve or double a heavy mass.", "These masses can depend strongly on the U, and with the same U two codes differed by a quarter in one of our tests. Real carriers in such a crystal may hop as small polarons, which are left out.", "Coordinates of k are in the reciprocal axes of the conventional cell.", "The remaining notes are on the crystal's structure and ground state.", "r²SCAN+U can choose the wrong magnetic order, or give one to a crystal that really has none.", "A U can give moments to a compound with one d electron that really has none, as it does the metal SrVO₃, and VO₂, whose ions really pair.", "With a U, an order of the d orbitals can distort a crystal far more than it really does."], "caution": "Some of these results are doubtful; see the notes after them.", "values": {"electron_mass_mₑ": 1.1, "electron_masses_by_direction_mₑ": {"along b": 0.78, "at 10° from a": 0.92, "at 10° from the normal to the ab plane": 2.2}, "electron_density_of_states_mass_mₑ": 0.73, "effective_density_of_conduction_states_at_300_K_per_cm3": 1.6e+19, "conduction_bottom_at": "Γ", "distance_to_the_next_conduction_band_of_its_spin_eV": 0.11, "distance_to_the_conduction_bottom_of_the_other_spin_eV": 0.31, "hole_mass_mₑ": 2.4, "hole_masses_by_direction_mₑ": {"at 13° from the normal to the ab plane": 1.6, "at 13° from a": 3.2, "along b": 3.2}, "hole_density_of_states_mass_mₑ": 4.3, "effective_density_of_valence_states_at_300_K_per_cm3": 2.2e+20, "valence_top_at": "zone-boundary point k = (0.5, 0, 0)", "distance_to_the_next_valence_band_of_its_spin_eV": 0.0, "distance_to_the_valence_top_of_the_other_spin_eV": "over 3"}, "structure": {"cell": {"a": 5.573, "b": 5.553, "c": 9.635, "beta": 124.87}, "sites": [["Sr", "2a", 0, 0.2283, 0], ["La", "2a", 0.4927, 0.2788, 0.4989], ["Ti", "2a", 0.2474, 0.248, 0.7501], ["Ti", "2a", 0.7456, 0.2495, 0.2488], ["O", "2a", 0.0036, 0.4763, 0.7789], ["O", "2a", 0.0721, 0.0292, 0.2838], ["O", "2a", 0.4387, 0.4817, 0.2201], ["O", "2a", 0.4959, 0.0314, 0.7149], ["O", "2a", 0.5446, 0.26, 0.9942], ["O", "2a", 0.9354, 0.2428, 0.5045]], "relaxed_in": "r²SCAN+U (U = 1.4 eV on Ti)", "starting_structure": "a guess, made by putting other elements into another crystal's structure, and relaxing or resizing it with learned potentials"}, "ground_state": {"method": "r²SCAN+U", "program": "dft", "energy_above_hull_meV_per_atom": 4, "magnetic_order": "ferromagnetic"}, "notes_on_the_results": {"notes": ["Holes, whose edge lies at the zone-boundary point k = (0.5, 0, 0): 1.55 mₑ at 13° from the normal to the ab plane, 3.21 at 13° from a and 3.25 along b, with a harmonic mean of 2.37. Their density-of-states mass, that of one band with both spins which would hold as many carriers as all their valleys do, is 4.30 mₑ. At the edge's own wavevector, the next band of its spin lies 0.08 eV lower. Among the states within 0.1 eV of the edge, that vertical distance falls to zero. The other spin's edge lies about 3.16 eV lower.", "The gap of these bands, 0.19 eV, is well under HSE06's, 0.83, but HSE06 can overstate the gaps of such compounds, so either may be the nearer.", "The real crystal may be a metal, without these band edges.", "The remaining notes are on the crystal's structure and ground state.", "The crystal's relaxation began in space group Pmn2_1 with 20 atoms in the primitive cell, and didn't keep that symmetry."]}, "run_times": {"this_property": ["r²SCAN+U single point with band energies, 6 runs (20 atoms, 392 k-points, spin-polarised): from 55 s (bands at 22 k-points) to 2.2 min (bands at 320 k-points) on 16 vCPUs, summing to 8.7 min.", "BoltzTraP2, band interpolation and Boltzmann transport (20 atoms, 8 bands, 604 irreducible k-points): 24 s on 4 vCPUs (Intel Xeon).", "Together these used 2.3 vCPU-hours."]}}